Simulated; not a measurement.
{"title": "On fluorinated α-Al₂O₃(0001), with 15.3 F per nm², one Al atom takes 1 NH₂ in exchange for the surface's halide", "sort": "ligand exchange", "process": "A model of a step in thermal atomic layer etching. Materials and reagents are varied systematically, so this pair needn't be a known or workable etch.", "surface": "fluorinated α-Al₂O₃(0001), with 15.3 F per nm². The reacting atom is one of the top Al atoms, chosen for its bonds to F. It starts with 3 O and 3 F as neighbours, of which no F is terminal.", "notation": "Each energy is that of its equation's right side less the left, so it's negative where energy is released. What isn't in square brackets is a gas.", "series": [{"series": "On fluorides and fluorinated surfaces, a metal atom takes 1 NH₂ in exchange for the surface's halide", "what_changes": "the surface", "here": "fluorinated α-Al₂O₃(0001), with 15.3 F per nm²"}, {"series": "On fluorinated α-Al₂O₃(0001), with 15.3 F per nm², one Al atom takes 1 of an anionic ligand in exchange for the surface's halide", "what_changes": "the ligand", "here": "NH₂"}, {"series": "On fluorinated α-Al₂O₃(0001), with 15.3 F per nm², one Al atom takes one NH₂ after another", "what_changes": "their number", "here": 1}], "method": {"slab": "The slab was cut from the bulk crystal, with 4 Al–O₃–Al layers, of which the lowest is held. Each outer Al and its three O were replaced by three F. Its back has the same ending, which is held too. For this record DFT relaxed all but the 28 held atoms of the slab's 126 (Al₄₂O₄₂F₄₂), in a periodic cell of 12.58 by 12.58 Å at 120° (1.37 nm²) that is 25 Å high.", "dft": "Plane-wave PAW DFT in our DFT code, with a cutoff of 570 eV (around which the plane waves fade out), the Γ point alone, Gaussian smearing of 0.02 eV and a dipole correction. Each gas is one molecule in a box, at the same cutoff. Structures were converged on r²SCAN+rVV10's own forces, to 0.03 eV/Å unless a doubt says otherwise, by our optimiser, in which a learned potential only chooses the next point. Each energy is then a single point with a search for lower electronic states, magnetic ones included. The values in HSE06-D3(BJ), rev-vdW-DF2, RPBE and ωB97M-V are such single points on r²SCAN+rVV10's structures, and not those methods' own minima or saddles. RPBE has no dispersion term, so can put a state that dispersion binds, as it does a large adsorbed molecule, far too high.", "search": "Each changed surface was searched with the potential PET-MAD-S 1.6, learned from r²SCAN without spin, with D3(BJ) added, in 144 to 480 relaxations from random starts, short hot dynamics, ligands placed anew and hops of anions. Only forms in which every ligand is whole and bonded to the reacting atom, and no other metal atom has moved by over 1.6 Å, were counted. Those counts include a deeper search, from new starts and with more moves of anions, for the surface without its Al atom and 3 F. The vacancy was also searched without the limit on moves, which gained 0.1 eV at most. Molecules' shapes and spins were searched with the learned potential OrbMol-v2. DFT relaxed the lowest one or few of each, and its own lowest is given. A lower form may exist."}, "known_errors": ["This sort missed our check against the temperatures at which chlorosilanes and TiCl₄ begin to etch fluoride powders, which tests only an order. Over 17 cases, the energy of an atom's whole removal from one flat face in r²SCAN+rVV10 put 28 of 38 like pairs (74%) in the measured order, where the mark was 75% and chance gives 50%. Those cases rest on seven slabs, and no other ligand or sort of surface was tested.", "A search with twice the effort and another seed led DFT to a form of one of the changed surfaces over 0.1 eV lower in 11 of 46 repeated cases (by up to 1.33 eV). Those repeats were made without any deeper search. On halides, slabs with 1.5 to 2.1 times the atoms changed 12 cases' energies by 0.076 eV on average (2.1% of their mean size), and by at most 0.22. VASP, on the same structures and where it found the same total moments, changed 26 cases' energies by 0.035 eV on average (1.3% of their mean size), and by at most 0.18. A finer k-mesh changed 24 cases' energies by 0.007 eV on average (0.2% of their mean size), and by at most 0.08.", "With two or more ligands on the atom, one search alone can miss a far lower form. ", "Molecules and crystals passed our check of the changes between like cases, against measured or tabulated enthalpies, which include the vibrations that these energies lack. r²SCAN+rVV10's mean errors, with their shares of the enthalpies' mean size, were 0.17 eV (5%) for 19 sublimations of halides, 0.10 eV (9%) for 13 gaseous dimers and adducts, 0.31 eV (33%) for 9 gas reactions that each exchange two to four F for Cl (half of it from InF₃ alone) and 0.33 eV (35%) for 4 reactions that form gaseous acetylacetonates. In the first two groups its values mostly lie above the enthalpies. On r²SCAN+rVV10's structures the four shares were 4, 8, 50 and 52% in HSE06-D3(BJ); 11, 10, 39 and 46% in rev-vdW-DF2; 43, 42, 41 and 53% in RPBE; 4, 5, 35 and 24% in ωB97M-V.", "Energies are electronic ones, extrapolated to no smearing, with no zero-point, thermal or entropy terms and no spin–orbit coupling. They hold for this slab and coverage, and the slab's size wasn't varied for this case.", "These are differences between minima. No barrier was calculated, nor any decomposition of the ligands, and each gas is the one written molecule, though some would condense or form larger ones."], "doubts": ["Its metal atoms are sixfold, under a closed layer of bridging F, so it's probably far less reactive than a rough fluorinated surface."], "values": [{"quantity": "energy to take up the last ligand from its acid", "definition": "[the starting surface] + NH₃ → [the surface with 1 NH₂ on its Al atom and 1 F fewer] + HF", "eV": {"r²SCAN+rVV10": 0.81, "HSE06-D3(BJ)": 0.63, "rev-vdW-DF2": 0.72, "RPBE": 0.92, "ωB97M-V": 0.72}, "agreement": "The 4 methods with dispersion agree on the sign, and span 0.18 eV, or 22% of r²SCAN+rVV10's value. RPBE, without dispersion, has the same sign as r²SCAN+rVV10."}, {"quantity": "energy for the atom to leave with its ligands", "definition": "[the surface with 1 NH₂ on its Al atom and 1 F fewer] → [the surface without its Al atom and 3 F] + AlF₂(NH₂)", "eV": {"r²SCAN+rVV10": 4.91, "HSE06-D3(BJ)": 4.77, "rev-vdW-DF2": 4.11, "RPBE": 2.38, "ωB97M-V": 4.77}, "agreement": "The 4 methods with dispersion agree on the sign, and span 0.80 eV, or 16% of r²SCAN+rVV10's value. RPBE, without dispersion, has the same sign as r²SCAN+rVV10."}, {"quantity": "energy for the atom to leave as its plain halide", "definition": "[the starting surface] → [the surface without its Al atom and 3 F] + AlF₃", "eV": {"r²SCAN+rVV10": 4.86, "HSE06-D3(BJ)": 4.6, "rev-vdW-DF2": 4.01, "RPBE": 2.45, "ωB97M-V": 4.67}, "agreement": "The 4 methods with dispersion agree on the sign, and span 0.85 eV, or 17% of r²SCAN+rVV10's value. RPBE, without dispersion, has the same sign as r²SCAN+rVV10."}, {"quantity": "energy of the whole removal from this site", "definition": "[the starting surface] + NH₃ → [the surface without its Al atom and 3 F] + AlF₂(NH₂) + HF", "eV": {"r²SCAN+rVV10": 5.72, "HSE06-D3(BJ)": 5.4, "rev-vdW-DF2": 4.83, "RPBE": 3.3, "ωB97M-V": 5.49}, "agreement": "The 4 methods with dispersion agree on the sign, and span 0.89 eV, or 16% of r²SCAN+rVV10's value. RPBE, without dispersion, has the same sign as r²SCAN+rVV10."}], "states": {"about": "All of these are r²SCAN+rVV10's, unless a key names another method. An atom's number is its place in the cell, and a bonded neighbour is any atom within about 1.3 times the sum of the covalent radii. A slab's gap and edges are those of the whole thin slab at its k-points, surface states and underside included, so they aren't the material's own. Where a molecule has no bound empty level, its LUMO is a state of its box. The dipole is the whole cell's, and is positive where its positive end is on top. Numbers differ from state to state. Positions are those of the reacting atom, its ligands and their bonded neighbours, or of the atoms around a vacancy, with the vacuum along +z.", "each": [{"state": "the starting surface", "formula": "Al₄₂O₄₂F₄₂", "bonded_neighbours_Å": {"Al104": "F113 1.76, F116 1.76, F120 1.76, O79 1.92, O74 1.92, O73 1.92"}, "bonds_that_tie_it_to_the_surface_Å": {"Al104": [1.76, 1.76, 1.76, 1.92, 1.92, 1.92]}, "bader_charges_e": {"Al104": 2.62}, "gap_eV": {"r²SCAN+rVV10": 7.71, "HSE06-D3(BJ)": 8.7}, "band_edges_from_the_vacuum_eV": {"r²SCAN+rVV10": {"highest_filled": -9.32, "lowest_empty": -1.61}, "HSE06-D3(BJ)": {"highest_filled": -10.19, "lowest_empty": -1.5}}, "dipole_e_Å": -0.04, "positions_Å": "O73 1.11 0.96 10.24; O74 0.28 -1.44 10.24; O79 -1.39 0.48 10.24; Al104 0.00 0.00 11.48; F113 1.52 -0.31 12.31; F116 -1.03 -1.15 12.31; F120 -0.49 1.47 12.31"}, {"state": "the surface with 1 NH₂ on its Al atom and 1 F fewer", "formula": "Al₄₂NH₂O₄₂F₄₁", "bonded_neighbours_Å": {"Al104": "F116 1.77, F113 1.78, N126 1.86, O73 1.94, O74 1.94, O79 1.95"}, "bonds_that_tie_it_to_the_surface_Å": {"Al104": [1.77, 1.78, 1.94, 1.94, 1.95]}, "ligands'_bonds_to_metal_atoms_Å": ["NH₂: N126–Al92 1.95, N126–Al104 1.86"], "rise_from_its_starting_place_Å": 0.04, "bader_charges_e": {"Al104": 2.6, "N126": -1.6, "sum over the ligands": -0.79}, "gap_eV": {"r²SCAN+rVV10": 7.16, "HSE06-D3(BJ)": 8.12}, "band_edges_from_the_vacuum_eV": {"r²SCAN+rVV10": {"highest_filled": -8.47, "lowest_empty": -1.31}, "HSE06-D3(BJ)": {"highest_filled": -9.32, "lowest_empty": -1.2}}, "dipole_e_Å": 0.21, "positions_Å": "O73 1.11 0.97 10.26; O74 0.28 -1.45 10.24; O79 -1.39 0.48 10.26; Al92 -1.78 2.08 11.21; Al104 0.01 -0.01 11.52; F113 1.58 -0.39 12.28; F116 -1.03 -1.19 12.32; N126 -0.46 1.49 12.52; H127 -0.92 1.31 13.40; H128 0.31 2.13 12.72"}, {"state": "NH₃", "formula": "NH₃", "bonded_neighbours_Å": {"H1": "N2 1.01"}, "bader_charges_e": {"H1": 0.35, "N2": -1.05}}, {"state": "HF", "formula": "HF", "bonded_neighbours_Å": {"H1": "F2 0.92"}, "bader_charges_e": {"H1": 0.72, "F2": -0.72}}, {"state": "the surface without its Al atom and 3 F", "formula": "Al₄₁O₄₂F₃₉", "bonded_neighbours_Å": {"O74": "Al96 1.75, Al70 1.79, Al62 1.88", "O79": "Al92 1.75, Al69 1.79, Al62 1.88", "O73": "Al95 1.75, Al67 1.79, Al62 1.88", "Al96": "O74 1.75, O78 1.82, O83 1.86, F112 1.85, F118 1.86", "Al92": "O79 1.75, O76 1.82, O82 1.86, F106 1.85, F116 1.86", "Al95": "O73 1.75, O81 1.82, O88 1.86, F115 1.85, F111 1.86", "F116": "Al103 1.78, Al92 1.86", "F111": "Al99 1.78, Al95 1.86"}, "gap_eV": {"r²SCAN+rVV10": 6.72, "HSE06-D3(BJ)": 7.78}, "dipole_e_Å": 0.28, "positions_Å": "O73 7.45 11.89 10.23; O74 6.58 9.39 10.23; O79 4.84 11.39 10.23; Al92 4.46 12.93 10.98; Al95 8.96 11.46 10.98; Al96 5.44 8.29 10.98; F111 8.82 12.80 12.26; F116 3.37 12.13 12.26"}, {"state": "AlF₂(NH₂)", "formula": "AlNH₂F₂", "bonded_neighbours_Å": {"Al1": "F3 1.64, F2 1.64, N4 1.74"}, "bader_charges_e": {"Al1": 2.56, "F2": -0.88, "F3": -0.88, "N4": -1.59}, "homo_lumo_gap_eV": {"r²SCAN+rVV10": 5.66, "HSE06-D3(BJ)": 6.3}, "positions_Å": "Al1 8.09 7.69 7.57; F2 8.96 7.89 6.19; F3 6.99 6.49 7.65; N4 8.34 8.75 8.93; H5 7.85 8.69 9.81; H6 9.00 9.51 8.96"}, {"state": "AlF₃", "formula": "AlF₃", "bonded_neighbours_Å": {"Al1": "F4 1.63, F3 1.63, F2 1.63"}, "bader_charges_e": {"Al1": 2.6, "F4": -0.87}}]}, "run_times": ["r²SCAN+rVV10 relaxation in our DFT code, with the learned potential PET-MAD choosing the steps, 4 runs (122 to 128 atoms): 31 to 108 s each on 16 vCPUs (AMD EPYC, Intel Xeon).", "r²SCAN+rVV10 single point in our DFT code, with a search for lower electronic states, 4 runs (122 to 128 atoms): 44 to 105 s each on 16 vCPUs (AMD EPYC, Intel Xeon).", "search for low forms with the learned potential PET-MAD and D3(BJ), 5 runs (122 to 128 atoms): 887 to 4,270 s each on 16 vCPUs (AMD EPYC, Intel Xeon).", "search for low forms with the learned potential PET-MAD and D3(BJ) (126 atoms): 1,660 s on 32 vCPUs (Intel Xeon).", "rev-vdW-DF2 single point in our DFT code, with a search for lower electronic states, 4 runs (122 to 128 atoms): 33 to 85 s each on 16 vCPUs (AMD EPYC, Intel Xeon).", "RPBE single point in our DFT code, with a search for lower electronic states, 4 runs (122 to 128 atoms): 27 to 108 s each on 16 vCPUs (AMD EPYC, Intel Xeon).", "HSE06-D3(BJ) single point in our DFT code, with a search for lower electronic states, 3 runs (122 to 126 atoms): 11 to 13 s each on one H200.", "ωB97M-V single point in our DFT code, with a search for lower electronic states, 3 runs (122 to 126 atoms): 25 to 26 s each on one H200.", "HSE06-D3(BJ) single point in our DFT code, with a search for lower electronic states (128 atoms): 300 s on 16 vCPUs (AMD EPYC 9755).", "ωB97M-V single point in our DFT code, with a search for lower electronic states (128 atoms): 898 s on 16 vCPUs (Intel Xeon).", "search for a molecule's low forms with the learned potential OrbMol-v2, 4 runs (2 to 6 atoms): 16 to 21 s each on 8 vCPUs (AMD EPYC, Intel Xeon).", "r²SCAN+rVV10 relaxation of a molecule in our DFT code, with the learned potential OrbMol-v2 choosing the steps, 4 runs (2 to 6 atoms): 12 to 60 s each on 16 vCPUs (AMD EPYC, Intel Xeon).", "r²SCAN+rVV10 single point of a molecule in our DFT code, with a search for lower electronic states, 4 runs (2 to 6 atoms): 29 to 81 s each on 8 vCPUs (AMD EPYC, Intel Xeon).", "rev-vdW-DF2 single point of a molecule in our DFT code, with a search for lower electronic states, 4 runs (2 to 6 atoms): 18 to 119 s each on 8 vCPUs (AMD EPYC, Intel Xeon).", "RPBE single point of a molecule in our DFT code, with a search for lower electronic states, 4 runs (2 to 6 atoms): 9 to 29 s each on 8 vCPUs (AMD EPYC, Intel Xeon).", "HSE06-D3(BJ) single point of a molecule in our DFT code, with a search for lower electronic states, 4 runs (2 to 6 atoms): 19 to 54 s each on 8 vCPUs (AMD EPYC, Intel Xeon).", "ωB97M-V single point of a molecule in our DFT code, with a search for lower electronic states, 4 runs (2 to 6 atoms): 63 to 191 s each on 8 vCPUs (AMD EPYC, Intel Xeon)."]}